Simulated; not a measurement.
{"formula": "AgInSnSe4", "space_group": "Imma", "property": "Bader charges", "method": {"name": "r²SCAN+rVV10, with Bader's analysis of the density", "program": "our DFT code", "known_error": "In our tests on over 100 crystals, our DFT code's and VASP's mean charges of an element differed by 0.01 e in the median, and by about 0.3 e at most, in perchlorates, where our DFT code's match a calculation with all the electrons."}, "notes": ["A Bader charge is not an oxidation state: in a salt it's usually smaller, and in an alloy it also counts how the atoms share the space.", "Our own script averages the atoms' charges, and gives any maximum of the density on a bond between two like atoms of a non-metal or metalloid to those atoms.", "The values leave out spin–orbit coupling.", "The remaining notes are on the crystal's structure and ground state.", "r²SCAN+rVV10 puts Cu's and Ag's filled d levels too high, so such a compound's gap is typically 0.6 to 1.1 eV too narrow, and can close."], "values": {"mean_charges_e": {"Ag": 0.35, "In": 1.25, "Sn": 1.37, "Se": -0.74}, "mean_basin_volumes_Å3": {"Ag": 23.9, "In": 16.7, "Sn": 17.4, "Se": 30.5}}, "structure": {"cell": {"a": 7.981, "b": 8.007, "c": 11.278}, "sites": [["Ag", "4e", 0, 0.25, 0.6331], ["In", "4c", 0.25, 0.25, 0.25], ["Sn", "4a", 0, 0, 0], ["Se", "8h", 0, 0.0168, 0.2386], ["Se", "8i", 0.2349, 0.25, 0.004]], "relaxed_in": "r²SCAN+rVV10", "starting_structure": "a calculated one from the Alexandria database"}, "ground_state": {"method": "r²SCAN+rVV10", "program": "our DFT code", "energy_above_hull_meV_per_atom": 0, "magnetic_order": "none"}, "run_times": {"this_property": ["Our DFT code, r²SCAN+rVV10 single point with Bader charges (14 atoms, 5×5×5 k-mesh): 37 s on 4 vCPUs (AMD EPYC)."]}}